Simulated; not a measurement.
{"formula": "Rb2MgSn", "space_group": "Cmcm", "property": "orbital make-up of the electronic states", "method": {"name": "r²SCAN, with Löwdin's projections of the states", "program": "our DFT code", "known_error": "In our tests on 61 crystals, our DFT code and VASP agreed within 0.05 eV on a centre and 1 point on a share nine times in ten, but another choice of orbitals often changes a share by 10 to 60% of itself, and typically moves a centre by 0.1 eV, or by 0.3 for an early metal's d and 0.7 for a metal's p."}, "notes": ["Our DFT code projects the states on free atoms' orbitals, made orthogonal by Löwdin's method, and our own script averages over energy, so counts and shares are approximate.", "A shell's centre is the mean energy of the middle 80% of its filled states, over all its element's atoms, and its marks are the means around their 10% and 90% points. Its count includes its share of the bonds, so a formally empty shell has one too.", "Energies are from the valence-band top, and states are counted down to −17 eV. A shell may have gaps between its marks, so its centre is a mean and needn't be a level. Weight in a distant band can pull a mark far out, and the centre too.", "The shares of the highest filled and the lowest empty state are means over any states that are degenerate with them. Those within 0.3 eV can differ, since a flatter band nearby can outweigh that state.", "These states are calculated without spin–orbit coupling, which would split Rb 4p and Sn 5p."], "caution": "Some of these results are doubtful; see the notes after them.", "structure": {"cell": {"a": 11.533, "b": 8.977, "c": 6.695}, "sites": [["Rb", "8g", 0.1693, 0.3641, 0.25], ["Mg", "4a", 0, 0, 0], ["Sn", "4c", 0, 0.7519, 0.25]], "relaxed_in": "r²SCAN", "starting_structure": "a calculated one from the Open Quantum Materials Database"}, "values": {"filled_shells": {"Rb 4p": {"electrons_per_atom": 6.0, "centre_eV": -12.54, "lower_mark_eV": -12.7, "upper_mark_eV": -12.4}, "Sn 5s": {"electrons_per_atom": 1.7, "centre_eV": -6.42, "lower_mark_eV": -6.7, "upper_mark_eV": -4.0}, "Sn 5p": {"electrons_per_atom": 4.1, "centre_eV": -0.8, "lower_mark_eV": -2.3, "upper_mark_eV": -0.2}}, "shares_within_0.3_eV_of_the_valence_band_top_percent": {"Sn 5p": 85, "the rest": 15}, "shares_within_0.3_eV_of_the_conduction_band_bottom_percent": {"Sn 5p": 18, "Sn 5s": 2, "the rest": 80}, "shares_of_the_highest_filled_state_percent": {"Sn 5p": 90, "the rest": 10}, "shares_of_the_lowest_empty_state_percent": {"Sn 5s": 26, "Sn 5p": 11, "the rest": 63}}, "ground_state": {"method": "r²SCAN", "program": "our DFT code", "energy_above_hull_meV_per_atom": 0, "magnetic_order": "none"}, "notes_on_the_results": {"notes": ["The highest energy at which Rb 4p holds most of the states is −12.31 eV, and the next band begins 5.40 eV above that.", "The rest of the states lies in shells that aren't named, such as most elements' outer s, or in no orbital, as between the atoms. At the conduction-band bottom it is so large that the named shells are a poor description. Most metals' empty p shells aren't projected on, so their neighbours' counts and shares take in part of that weight.", "The remaining notes are on the crystal's structure and ground state.", "In r²SCAN, a gap as narrow as this crystal's is often half the real one, or less."]}, "run_times": {"this_property": ["Our DFT code, r²SCAN single point with density of states (8 atoms, 80 k-points, 576-point k-mesh for the density of states): 21 s on 16 vCPUs (Intel Xeon)."]}}